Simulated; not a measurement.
{"formula": "Mg2PdPt", "space_group": "Cmmm", "property": "electric field gradients and quadrupole couplings", "method": {"name": "r²SCAN", "program": "our DFT code", "known_error": "These runs use's own PAW data, which differ from the ground state's."}, "notes": ["The gradients are for atoms at rest. Vzz is the tensor's principal value of largest size. A coupling is the size of eQVzz/h, for the isotope's tabulated quadrupole moment Q (Stone, IAEA, INDC(NDS)-0833, 2021).", "Spin–orbit coupling is left out, which can move the gradients at and beside Pt. In our tests it moved some heavy elements' by next to nothing, and Bi's in Bi₂Se₃ by over half.", "We haven't compared a gradient at Pt with measurement, so the known error doesn't cover it."], "caution": "Some of these results are doubtful; see the notes after them.", "values": {"sites": {"Mg": {"Vzz_1e21_V_per_m2": -0.81, "asymmetry": 0.43, "isotope": "25Mg", "quadrupole_coupling_size_MHz": 3.92, "highest_NQR_line_MHz": 1.14}, "Pd": {"Vzz_1e21_V_per_m2": 4.4, "asymmetry": 0.62, "isotope": "105Pd", "quadrupole_coupling_size_MHz": 70.1, "highest_NQR_line_MHz": 19.8}, "Pt": {"Vzz_1e21_V_per_m2": 14.2, "asymmetry": 0.43, "Vzz_axis": "along b"}}}, "structure": {"cell": {"a": 6.054, "b": 6.821, "c": 3.008}, "sites": [["Mg", "4e", 0.25, 0.25, 0], ["Pd", "2c", 0.5, 0, 0.5], ["Pt", "2d", 0, 0, 0.5]], "relaxed_in": "r²SCAN", "starting_structure": "a calculated one from the Open Quantum Materials Database"}, "ground_state": {"method": "r²SCAN", "program": "our DFT code", "energy_above_hull_meV_per_atom": 0, "magnetic_order": "none"}, "notes_on_the_results": {"notes": ["By Löwdin's projections in our DFT code, Pt's d orbitals hold 9.42 electrons, and dxy + dx²−y² − (dxz + dyz)/2 − dz² is −0.05, with z along the axis of Vzz. These counts move charge from anions to cations, so they compare only between sites with like neighbours, and to about 0.03 electron. A positive imbalance makes Vzz more positive, but uneven p orbitals, which aren't counted, often outweigh it.", "The gradient at Pd and Pt is what is left of large parts that cancel. In our repeats of gradients over 0.3 × 10²¹ V/m² that passed our other checks, our DFT code's and VASP's sizes differed by over a quarter at 3 of 36 sites of Pd.", "At Mg and Pd, a coarser mesh of k-points may change the gradient by up to a quarter, or by 0.04 × 10²¹ V/m² where it is small."]}, "run_times": {"this_property": ["Our DFT code, r²SCAN single point with electric field gradients (4 atoms, 16,606 k-points): 2.0 min on 4 vCPUs (Intel Xeon).", "Our DFT code, r²SCAN single point with electric field gradients on a coarser k-mesh as a check (4 atoms, 6,300 k-points): 82 s on 4 vCPUs (Intel Xeon).", "Our DFT code, r²SCAN single point (4 atoms, 3,388 k-points): 38 s on 4 vCPUs (AMD EPYC).", "Together these used 16 vCPU-minutes."]}}